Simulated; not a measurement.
{"formula": "Na3Cr2TiS6", "space_group": "C2/m", "property": "refractive index and optical absorption", "method": {"name": "r²SCAN by independent particles, moved to HSE06's gap, without excitons, local fields, phonons or spin–orbit coupling", "program": "dft", "known_error": "We have no test on magnets, and in our tests on 54 other crystals with direct gaps over 1.2 eV, it missed the refractive index measured below the gap by 3% on average."}, "notes": ["HSE06 can open a false gap in a magnetic chalcogenide, pnictide or intermetallic compound of V, Cr, Fe, Co or Ni that is really a metal, or make a real gap far too wide: in one of our tests three times the measured one.", "The onsets share the error of HSE06's gap. In our tests on 44 magnetic insulators of 3d metals, HSE06 missed the measured gap, mostly an edge of absorption, by 0.7 eV on average, and was usually too wide.", "The remaining notes are on the crystal's structure and ground state.", "r²SCAN can choose the wrong magnetic order, or give one to a crystal that really has none."], "caution": "Some of these results are doubtful; see the notes after them.", "structure": {"cell": {"a": 6.204, "b": 10.771, "c": 6.825, "beta": 107.57}, "sites": [["Na", "2a", 0, 0, 0], ["Na", "4g", 0, 0.335, 0], ["Cr", "4h", 0, 0.1681, 0.5], ["Ti", "2d", 0, 0.5, 0.5], ["S", "4i", 0.2277, 0, 0.7039], ["S", "8j", 0.2396, 0.3289, 0.7053]], "relaxed_in": "r²SCAN", "starting_structure": "a calculated one from the Alexandria database"}, "values": {"refractive_index_at_long_wavelengths": 2.45, "electronic_permittivity": 6.01, "refractive_index_at_589_nm": 2.73, "refractive_index_at_589_nm_by_polarisation": {"perpendicular to the ab plane": 2.39, "along a": 2.87, "along b": 2.92}, "birefringence_at_long_wavelengths": 0.281, "birefringence_at_589_nm": 0.53, "abbe_number": null, "onset_of_direct_absorption_at_1_per_μm_eV": 2.07, "onset_above_band_gap_eV": 0.02, "onset_of_direct_absorption_at_10_per_μm_eV": 3.26, "direct_absorption_at_589_nm_per_μm": 2.7, "efficiency_of_an_ideal_solar_cell_0.5_μm_thick_by_direct_absorption_percent": 17.2}, "ground_state": {"method": "r²SCAN", "program": "dft", "energy_above_hull_meV_per_atom": 17, "magnetic_order": "antiferromagnetic", "kind_of_order_is_decided_in_this_method": false}, "notes_on_the_results": {"notes": ["Every transition is moved up by 1.56 eV, which makes the least direct gap 2.07 eV, as in HSE06. That is also its band gap, to within 0.02 eV.", "The transition across r²SCAN's least direct gap is forbidden or nearly so: its Kane energy 2|p|²/m is under 0.01 eV. The first transition at that point whose mean Kane energy is 1 eV or more lies 2.74 eV higher.", "Some polarisation reaches 1 per μm at 2.07 eV, and at 2.30 eV all of them do, a spread of 0.23 eV. The first polarisation lies along b and the last nearly perpendicular to the ab plane, 90° apart.", "Up to 9 eV, the mean ε₂, smoothed by 0.1 eV, has peaks of 0.88 at 2.3 eV and 8.9 at 6.1 eV.", "Light of 589 nm lies above the direct gap, so the index there is the real part of a complex one, which we haven't tested and which can change fast with the wavelength. The mean index doesn't rise from 656 nm to 486, where it is 2.62 and 2.58, so it has no Abbe number.", "Sunlight (AM1.5G) offers 13.5 mA/cm² above the band gap of 2.05 eV, of which a film 500 nm thick on a mirror, with no reflection at its front, absorbs 10.7. With only the radiative loss of a perfect absorber with that gap, a film's efficiency would be 17.2%. That is as uncertain as the absorption near the edge.", "The shift exceeds the gap that it corrects, so the strength of the absorption near the edge is uncertain. Where that absorption is strong, the index is uncertain too, even at long wavelengths. In a magnet one shift for all transitions is crude, and those within an ion's own shell, which colour many such crystals, are missing.", "The remaining notes are on the crystal's structure and ground state.", "The magnetic order is undecided, since the lowest states are too close to rank with confidence.", "The gap depends on the order: in r²SCAN and on the same k-points, another state, with a net moment of 5.0 μB per formula unit, has a gap that is 0.14 eV narrower.", "Without a U, the gap in r²SCAN of a compound with moments on an open d shell can be several times too narrow."]}, "run_times": {"this_property": ["HSE06 single point with band energies (24 atoms, 24 k-points, bands at 4 k-points, spin-polarised): 4.1 min on 16 vCPUs (Intel Xeon).", "r²SCAN single point with independent-particle optics (24 atoms, 96 k-points, 24-point k-mesh for the optics, 219 bands, k·p interpolation between the k-points, spin-polarised): 3.2 min on 16 vCPUs (Intel Xeon).", "r²SCAN single point with independent-particle optics (24 atoms, 96 k-points, 1 k-point for the optics, 63 empty bands, spin-polarised): 15 min on 16 vCPUs (Intel Xeon).", "Together these used 5.9 vCPU-hours."]}}